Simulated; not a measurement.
{"formula": "K2SrMnBr6", "space_group": "P2_1/c", "property": "magnetic ground state among collinear orders", "method": {"name": "r²SCAN+U+rVV10 (U = 1.7 eV on Mn)", "program": "dft", "known_error": "On oxides and halides with a U in our tests, it told rightly whether a magnet has a net moment or is an antiferromagnet in 158 of 184, missed measured ordered moments by 0.3 μB on average, and gave an order to 10 of 11 that really have none. Its competing phases and elements may have used any of our builds. Put on one zero, their energies agreed within 0.13 meV per atom in nine of ten, but about one magnetic run in fifty ended in another state."}, "notes": ["The moments are spins alone, and a site's is that within a sphere whose radius is about 0.4 of its atom's shortest bond.", "In our tests on five chlorides and bromides, the gap in r²SCAN with a U was up to 1.5 eV too narrow."], "caution": "Some of these results are doubtful; see the notes after them.", "structure": {"cell": {"a": 7.412, "b": 7.951, "c": 13.059, "beta": 123.88}, "sites": [["K", "4e", 0.2861, 0.0864, 0.7541], ["Sr", "2a", 0, 0, 0], ["Mn", "2d", 0.5, 0, 0.5], ["Br", "4e", 0.1536, 0.0279, 0.266], ["Br", "4e", 0.2543, 0.6782, 0.0547], ["Br", "4e", 0.3864, 0.2069, 0.0569]], "relaxed_in": "r²SCAN+U+rVV10 (U = 1.7 eV on Mn)", "starting_structure": "a calculated one from the Alexandria database"}, "values": {"magnetic_order": "antiferromagnetic", "kind_of_order_is_decided_in_this_method": false, "net_moment_μB_per_formula_unit": 0.0, "site_moments_μB": {"Mn": [4.57, -4.57]}, "list_of_orders": [{"order": "spins opposed in all of the Mn–Mn pairs at 7.41 Å and all at 7.64 Å", "energy_meV_per_magnetic_atom": -0.4}, {"order": "spins opposed in all of the Mn–Mn pairs at 7.41 Å and none at 7.64 Å", "energy_meV_per_magnetic_atom": -0.4}, {"order": "spins opposed in none of the Mn–Mn pairs at 7.41 Å and half at 7.64 Å", "energy_meV_per_magnetic_atom": -0.3}, {"order": "spins opposed in all of the Mn–Mn pairs at 7.41 Å and half at 7.64 Å", "energy_meV_per_magnetic_atom": -0.2}, {"order": "the ground state's order (spins opposed in none of the Mn–Mn pairs at 7.41 Å and all at 7.64 Å)", "energy_meV_per_magnetic_atom": -0.2}, {"order": "parallel spins", "energy_meV_per_magnetic_atom": 0}]}, "ground_state": {"method": "r²SCAN+U+rVV10", "program": "dft", "energy_above_hull_meV_per_atom": 31}, "notes_on_the_results": {"notes": ["By their coarse meshes of k-points, the list's energies can be several meV off.", "The magnetic order is undecided, since the lowest states are too close to rank with confidence. One of them has a net moment of 5.0 μB per formula unit, and the values are for another. Spins are parallel out to 7.41 Å, and opposed in all of the Mn–Mn pairs at 7.64 Å and in all at 7.71 Å. The spins form alternating (001) layers, 5.4 Å apart. With its spins parallel, the net moment is 5.00 μB per formula unit, which counts the spin outside the spheres too. The spins lie 7.4 Å or more apart and hardly couple, so they would be paramagnetic at all but the lowest temperatures.", "This is the lowest state found from six collinear starts. The list's distances and energies, per Mn, are from rougher runs with fewer k-points, on the structure relaxed from parallel spins. With the full k-points, and relaxed only where that promised a gain, this state lies 0.2 meV per Mn below parallel spins. Relaxing this order promised next to no gain, so its structure is the one to which the parallel start relaxed. The order that is lowest in the list has no final run to set against this one, so the pattern of the opposed spins is in doubt. The gap depends on the order: in r²SCAN+U+rVV10 and on the same k-points, another state, with a net moment of 5.0 μB per formula unit, has a gap that is 0.09 eV narrower. In the rougher runs, an opposed order at −0.4 meV per Mn has a gap in r²SCAN+U+rVV10 that is 0.22 eV wider than parallel spins'."]}}